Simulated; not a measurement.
{"formula": "C20H12N2O4Pb", "space_group": "P-1", "property": "Bader charges", "method": {"name": "r²SCAN+rVV10, with Bader's analysis of the density", "program": "our DFT code", "known_error": "In our tests on over 100 crystals, our DFT code's and VASP's mean charges of an element differed by 0.01 e in the median, and by about 0.3 e at most, in perchlorates, where our DFT code's match a calculation with all the electrons."}, "notes": ["Sites are numbered by element in the order of the structure's list, and are given only where an element's atoms differ by 0.05 e or more.", "A Bader charge is not an oxidation state: in a salt it's usually smaller, and in an alloy it also counts how the atoms share the space.", "Our own script averages the atoms' charges, and gives any maximum of the density on a bond between two like atoms of a non-metal or metalloid to those atoms.", "The values leave out spin–orbit coupling.", "The remaining notes are on the crystal's structure and ground state.", "The gap in r²SCAN+rVV10 is typically 20 to 30% too narrow, by our tests."], "structure": {"cell": {"a": 7.437, "b": 9.813, "c": 13.014, "alpha": 67.5, "beta": 82.45, "gamma": 71.07}, "sites": [["N", "2i", 0.0514, 0.2488, 0.201], ["N", "2i", 0.1966, 0.854, 0.8683], ["H", "2i", 0.0713, 0.2875, 0.7844], ["H", "2i", 0.0621, 0.4755, 0.5714], ["H", "2i", 0.1461, 0.2409, 0.5224], ["H", "2i", 0.1602, 0.2873, 0.3202], ["H", "2i", 0.1926, 0.8261, 0.174], ["H", "2i", 0.2903, 0.3856, 0.8465], ["H", "2i", 0.4121, 0.9524, 0.8389], ["H", "2i", 0.4249, 0.9305, 0.0363], ["H", "2i", 0.4006, 0.4373, -0.008], ["H", "2i", 0.3886, 0.4123, 0.1933], ["H", "2i", 0.3666, 0.6359, 0.3313], ["H", "2i", 0.4836, 0.0694, 0.5452], ["Pb", "2i", 0.1588, 0.8879, 0.6551], ["C", "2i", 0.0682, 0.2826, 0.8693], ["C", "2i", 0.0733, 0.7928, 0.9427], ["C", "2i", 0.0557, 0.2614, 0.0936], ["C", "2i", 0.0666, 0.7802, 0.0551], ["C", "2i", 0.1887, 0.3354, 0.9032], ["C", "2i", 0.1835, 0.3278, 0.0152], ["C", "2i", 0.1689, 0.3013, 0.2333], ["C", "2i", 0.1964, 0.8317, 0.0887], ["C", "2i", 0.2061, 0.3988, 0.5804], ["C", "2i", 0.2223, 0.8992, 0.3749], ["C", "2i", 0.2543, 0.2673, 0.5536], ["C", "2i", 0.2873, 0.5807, 0.6448], ["C", "2i", 0.3162, 0.9027, 0.9019], ["C", "2i", 0.3224, 0.8918, 0.012], ["C", "2i", 0.3036, 0.3847, 0.0518], ["C", "2i", 0.2969, 0.3718, 0.1611], ["C", "2i", 0.3422, 0.4348, 0.6211], ["C", "2i", 0.422, 0.795, 0.3908], ["C", "2i", 0.4412, 0.1719, 0.5666], ["C", "2i", 0.4727, 0.6638, 0.3626], ["O", "2i", 0.1397, 0.6864, 0.5965], ["O", "2i", 0.1136, 0.8871, 0.3149], ["O", "2i", 0.1697, 0.9997, 0.4211], ["O", "2i", 0.3857, 0.5935, 0.7101]], "relaxed_in": "r²SCAN+rVV10", "starting_structure": "a measured one from the Crystallography Open Database"}, "values": {"mean_charges_e": {"N": -1.32, "H": 0.09, "Pb": 1.41, "C": 0.26, "O": -1.26}, "charges_of_unlike_sites_e": {"H1": 0.08, "H2": 0.07, "H3": 0.09, "H4": 0.12, "H5": 0.15, "H6": 0.1, "H7": 0.06, "H8": 0.05, "H9": 0.06, "H10": 0.14, "H11": 0.09, "H12": 0.05, "C1": -0.03, "C2": 0.54, "C3": 0.53, "C4": -0.01, "C5": -0.04, "C6": -0.01, "C7": 0.57, "C8": -0.04, "C9": -0.04, "C10": 1.7, "C11": -0.04, "C12": 1.7, "C13": 0.59, "C14": -0.03, "C15": -0.04, "C16": -0.03, "C17": -0.03, "C18": -0.02, "C19": -0.05, "C20": -0.03}, "mean_basin_volumes_Å3": {"N": 14.2, "H": 6.5, "Pb": 24.7, "C": 10.1, "O": 16.6}}, "ground_state": {"method": "r²SCAN+rVV10", "program": "our DFT code", "energy_above_hull_meV_per_atom": 181, "magnetic_order": "none"}, "notes_on_the_results": {"notes": ["The basins leave out 4% of the cell, where the density is under 0.001 electrons per bohr³."]}, "run_times": {"this_property": ["Our DFT code, r²SCAN+rVV10 single point with Bader charges (78 atoms, 60 k-points): 61 s on 16 vCPUs (AMD EPYC)."]}}